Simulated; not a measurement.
{"step": "cyclo[C(CHCH)CCCHCH]* → cyclo[C(CH)CCCHCH]* + CH*", "face": "NiSi₂(111)", "about": "Part of a network of reactions for the thermal atomic layer deposition of NiSi2 on itself. The slab was cut from the crystal at rev-vdW-DF2's lattice (a = 5.437 Å), and is 10.9 Å thick, with its lowest 50% of atoms held and Si outermost. In rev-vdW-DF2 it had the lowest surface energy of 18 endings of 9 low-index faces that aren't polar, each in its smallest cell, at chemical potentials midway between those of the film's equilibria with its two neighbouring solids. In rev-vdW-DF2's tests of this slab with Cl, CO and an adatom, a finer k-mesh than the energies' moved an energy of adsorption by up to 0.02 eV (2.5%), a wider cell (where the site was the same) by 0.009 eV (1.1%), and more held layers by 0.01 eV (1.2%), where the percentages are of those energies' mean size.", "method": "Plane-wave PAW DFT in our DFT code. rev-vdW-DF2 made the structures and vibrations, from starts that learned potentials proposed, and r²SCAN+rVV10, optB88-vdW and RPBE are single points on those structures. optB88-vdW is close kin to rev-vdW-DF2, so their agreement shows little, and RPBE has no dispersion, so it binds large fragments too weakly. A star marks what is adsorbed. Each fragment is alone in its cell on a clean face, where a film that grows is crowded and rough. Energies are electronic, with no zero-point energy unless they say so. The slab is Ni36Si72, with its lowest 54 atoms held, in a cell of 1.15 nm² by 27.5 Å, with a dipole correction. Its k-mesh is 2×2 shifted for structures and 3×3 shifted for energies, which are extrapolated from a Gaussian smearing of 0.2 eV. Each energy had a search for lower electronic states. rev-vdW-DF2's also tested for a magnet, and the other methods have spin only where it found one. Wavenumbers are with the slab held still, so by the reduced mass the stretch of a bond to one of its atoms is too low, by up to about half where that atom is much the lighter. Reactants and products are each at their lowest found, and apart, from runs that aren't among those timed here. Atoms count as bonded within 1.22 times the sum of their covalent radii plus 0.1 Å, and hollows of different stacking aren't told apart.", "search": "The learned potential PET-MAD began 18 scans and 40 guesses with the bonds half made, and refined the lowest, which it also tried at 24 other places. Another learned potential climbed from 32 copies of the lowest tops. DFT tried 3 of the lowest paths, and a lower one may exist. Moves between sites and conformers are taken to be faster than the step. One calculator jumped between all these structures, which is the likely cause of any warning on its trajectory's energy.", "known_errors": ["Against 15 barriers of small molecules on Ru, Rh, Ir and NiAl, derived from measurements (three are those of functionals that match molecular beams, one of them RPBE), the mean absolute error was 0.41 eV (46% of the mean size) in rev-vdW-DF2, 0.50 (55%) in r²SCAN+rVV10, 0.35 (39%) in optB88-vdW and 0.16 (18%) in RPBE. On average rev-vdW-DF2 put the 7 from the gas 0.56 eV (77%) too low, the 5 splittings on the surface 0.29 eV (31%) too low and the 3 recombinations 0.28 eV (22%) too high. In rev-vdW-DF2, 29 differences between them of over 0.2 eV (0.87 on average) were 58% off, and 86% had the right sign. So rev-vdW-DF2 missed our pass mark (0.2 eV and 25%, with differences under 50% off and 85% right in sign). RPBE met it. Trends between faces are barely tested. No measured case had a halogen, a precursor or a large ligand, or was on Mo or a silicide.", "A random 162 steps were searched again on PET-MAD alone, about three times as hard and from another seed. In rev-vdW-DF2 its top was over 0.1 eV lower (about 14% of a typical barrier) in 24, and that much higher in 11. Only 10 of the lower ones were converged saddles that lead to the products, and those were at most 0.5 eV lower.", "As a test of the program alone, VASP made r²SCAN+rVV10 single points on the same structures for 1099 steps of smaller fragments without spin. Its barriers differed from our DFT code's by a mean 0.004 eV (0.6% of their mean size), and by at most 0.03."], "outcome": "The top is a saddle that was converged on DFT's forces, with a negative curvature along its mode. DFT relaxations from its two sides gave the structures before and after it. Those could stop at 0.05 eV/Å, so either may be a shelf and no true minimum.", "top_above_the_reactants_eV": {"rev-vdW-DF2": 1.77, "r²SCAN+rVV10": 1.92, "optB88-vdW": 1.81, "RPBE": 2.05, "range": "0.28 eV, 15% of their mean size (0.15 eV without RPBE)"}, "reaction_energy_eV": {"rev-vdW-DF2": 1.34, "r²SCAN+rVV10": 1.5, "optB88-vdW": 1.38, "RPBE": 1.53, "range": "0.19 eV, 13% of their mean size (0.16 eV without RPBE)", "signs": "agree"}, "rates": {"about": "By transition-state theory, at kT/h over the highest in free energy of the top and the two sides, with no tunnelling, diffusion or count of equivalent paths. Where two fragments meet, a constant is per site, and is to be multiplied by both coverages. The adsorbate's atoms vibrate harmonically on a rigid slab, with imaginary modes and those under 50 cm⁻¹ raised to that, which understates the entropy of what is loosely bound.", "°C": [200, 300, 400], "forward": {"rev-vdW-DF2_zero_point_change_to_the_top_eV": -0.07, "rev-vdW-DF2_prefactor_over_the_top_at_300_°C_per_s": "1.1e+12", "log10_rate_constant_per_s": {"rev-vdW-DF2": [-6.1, -2.9, -0.7], "r²SCAN+rVV10": [-7.6, -4.2, -1.8], "optB88-vdW": [-6.4, -3.2, -0.9], "RPBE": [-9.1, -5.4, -2.8], "range": [3.0, 2.5, 2.1], "range_without_RPBE": [1.5, 1.3, 1.1]}}, "backward": {"rev-vdW-DF2_zero_point_change_to_the_top_eV": -0.01, "rev-vdW-DF2_prefactor_over_the_top_at_300_°C_per_s": "6.8e+12", "log10_rate_constant_per_s": {"rev-vdW-DF2": [8.4, 9.2, 9.7], "r²SCAN+rVV10": [8.4, 9.2, 9.8], "optB88-vdW": [8.3, 9.2, 9.7], "RPBE": [7.3, 8.3, 9.0], "range": [1.1, 0.9, 0.8], "range_without_RPBE": [0.1, 0.0, 0.1]}}}, "in_rev-vdW-DF2": {"apart": {"cyclo[C(CHCH)CCCHCH]*": "C to 1 Si (×3); C to 1 Ni and 1 Si", "CH*": "C to 1 Ni and 2 Si", "cyclo[C(CH)CCCHCH]*": "C to 1 Ni and 1 Si (×3); C to 1 Si"}, "along_the_path": {"before": {"eV_against_the_top_on_the_structures_mesh": -1.21, "parting_C1–C3_Å": 1.54, "bonded": "C to 1 Ni and 1 Si (×2); C to 1 Si (×3)"}, "top": {"eV_against_the_top_on_the_structures_mesh": 0.0, "parting_C1–C3_Å": 2.28, "bonded": "C to 1 Ni and 2 Si; C to 1 Ni and 1 Si (×3); C to 1 Si"}, "after": {"eV_against_the_top_on_the_structures_mesh": -0.03, "parting_C1–C3_Å": 2.49, "bonded": "C to 1 Ni and 2 Si; C to 1 Ni and 1 Si (×3); C to 1 Si"}}, "at_the_top": {"bonds_to_the_slab_Å": {"C1–Si(s)": [1.89, 1.91], "C1–Ni(s)": [2.17], "C3–Si(s)": [1.88], "C3–Ni(s)": [2.35], "C6–Si(s)": [1.87], "C6–Ni(s)": [2.33], "C7–Si(s)": [1.98], "C7–Ni(s)": [2.1], "C8–Si(s)": [2.07]}, "own_bonds_Å": {"C3–C5": 1.49, "C5–C6": 1.46, "C6–C7": 1.45, "C7–C8": 1.5, "C5–C10": 1.39, "C8–C10": 1.46}, "bader_charge_e": -3.93, "bader_charges_e": {"C1": -1.45, "C3": -0.73, "C5": -0.03, "C6": -0.75, "C7": -0.68, "C8": -0.43, "C10": -0.08}, "work_function_eV": {"clean": 4.74, "with_it": 4.23}, "d_band_centre_of_the_bonded_atoms_when_clean_eV": -2.67, "largest_move_of_a_slab_atom_Å": 0.89, "wavenumbers_cm-1": "67i 199 234 256 292 336 374 436 481 550 588 601 649 680 800 818 835 850 886 917 953 993 1019 1105 1171 1181 1231 1265 1448 3021 3061 3066 3111", "structure_Å": "C1 0.00 0.00 1.23; H2 0.12 -0.20 2.30; C3 2.23 -0.43 1.41; H4 1.94 -1.06 2.25; C5 2.71 0.95 1.70; C6 2.06 2.14 1.15; C7 2.97 3.27 1.19; C8 4.23 2.70 1.75; H9 4.99 3.33 2.23; C10 3.97 1.32 2.15; H11 4.72 0.66 2.58; Ni(s) 1.08 -0.30 -0.63; Si(s) 0.34 1.72 0.53; Si(s) -0.96 -1.26 0.17; Si(s) 3.09 -1.35 0.02; Ni(s) 2.94 2.91 -0.87; Si(s) 2.91 5.01 0.25; Si(s) 4.94 1.97 -0.05"}}, "notes_on_the_results": {"doubts": ["The top moves an atom of the slab by 0.89 Å, so it doesn't simply lie on the face as that was cut."]}, "run_times": ["a search for a fragment's poses with the learned potential PET-MAD (119 atoms): 1,017 s on 16 vCPUs (AMD EPYC).", "a search for a step's saddles with the learned potential PET-MAD (119 atoms): 2,157 s on 16 vCPUs (Intel Xeon).", "rev-vdW-DF2 search for a saddle and its ends in our DFT code, with the learned potential PET-MAD choosing the steps, 2 runs (119 atoms): 365 to 928 s each on 16 vCPUs (AMD EPYC).", "rev-vdW-DF2 relaxation of a slab in our DFT code (108 atoms): 33 s on 16 vCPUs (AMD EPYC).", "rev-vdW-DF2 single point on a slab in our DFT code, with a search for lower electronic states, 3 runs (108 to 119 atoms): 26 to 556 s each on 16 vCPUs (AMD EPYC, Intel Xeon).", "r²SCAN+rVV10 single point on a slab in our DFT code, with a search for lower electronic states, 2 runs (108 to 119 atoms): 128 to 224 s each on 16 vCPUs (AMD EPYC).", "optB88-vdW single point on a slab in our DFT code, with a search for lower electronic states, 2 runs (108 to 119 atoms): 47 to 181 s each on 16 vCPUs (AMD EPYC, Intel Xeon).", "RPBE single point on a slab in our DFT code, with a search for lower electronic states, 2 runs (108 to 119 atoms): 45 to 74 s each on 16 vCPUs (AMD EPYC).", "searches for saddles and their ends with a learned potential, and not DFT (119 atoms): 10 s on one shared H100.", "rev-vdW-DF2 force constants of an adsorbate by finite differences in our DFT code, 2 runs (119 atoms): 529 to 1,111 s each on 16 vCPUs (AMD EPYC)."]}